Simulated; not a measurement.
{"fragment": "IrF6", "formula": "IrF6", "covered_by": "Ir*, 16 in the cell, or 15.6 a nm²", "face": "IrAl(110)", "about": "Part of a network of reactions for the thermal atomic layer deposition of IrAl on itself. The slab was cut from the crystal at rev-vdW-DF2's lattice (a = 3.006 Å), and is 6.5 Å thick, with its lowest 50% of atoms held and Al and Ir outermost. In rev-vdW-DF2 it had the lowest surface energy, by only 1 to 3%, of 8 endings of 5 low-index faces that aren't polar, each in its smallest cell, at chemical potentials midway between those of the film's equilibria with its two neighbouring solids. In rev-vdW-DF2's tests of this slab with Cl, CO and an adatom, a finer k-mesh than the energies' moved an energy of adsorption by up to 0.04 eV (2.2%), a wider cell (where the site was the same) by 0.02 eV (1.0%), and more held layers by 0.08 eV (4.1%), where the percentages are of those energies' mean size.", "method": "Plane-wave PAW DFT in our DFT code. rev-vdW-DF2 made the structures and vibrations, from starts that learned potentials proposed, and r²SCAN+rVV10, optB88-vdW and RPBE are single points on those structures. optB88-vdW is close kin to rev-vdW-DF2, so their agreement shows little. RPBE has no dispersion, so it binds large fragments too weakly, to the slab and to each other. A star marks what is adsorbed. Energies are electronic, with no zero-point energy unless they say so. PET-MAD ran with D3 dispersion. The slab is Al32Ir32, with its lowest 32 atoms held, in a cell of 1.02 nm² by 27.5 Å, with a dipole correction. Its k-mesh is 2×2 shifted for structures and 3×3 for energies, which are extrapolated from a Gaussian smearing of 0.2 eV. Each energy had a search for lower electronic states. rev-vdW-DF2's also tested for a magnet, and the other methods have spin only where it found one. In a bond or a structure the slab's atoms are marked (s) and the layer's (l), and z is from the slab's highest atom under the layer alone. Atoms count as bonded within 1.22 times the sum of their covalent radii plus 0.1 Å, and hollows of different stacking aren't told apart. Wavenumbers are with the slab held still, so by the reduced mass the stretch of a bond to one of its atoms is too low, by up to about half where that atom is much the lighter. The layer is held still too, so the stretch of a heavy atom's bond to one of its light atoms can be several times too low. The layer serves as the surface. Its atoms stay near their places in the lowest arrangement found in which all touch the slab, and none of the slab's moves by over about 1.8 Å. Each energy is taken against that layer alone. Whatever the equation names is added to the whole layer. Whether such a layer would form, or last at a process's temperature, isn't tested here.", "the_layer_alone_in_rev-vdW-DF2": {"copies_by_their_bonds": {"Ir to 1 Al and 2 Ir": 4, "Ir to 2 Al and 2 Ir": 4, "Ir to 2 Al and 1 Ir": 4, "Ir to 1 Al and 1 Ir": 4}, "contacts_of_bonding_length_between_copies": {"Ir–Ir": 44}}, "known_errors": ["Against 9 binding energies of H, O and small molecules on Ru, Rh and Ir, derived from measurements, the mean absolute error was 0.33 eV (29% of the mean size) in rev-vdW-DF2, 0.49 (43%) in r²SCAN+rVV10, 0.33 (29%) in optB88-vdW and 0.29 (25%) in RPBE. In rev-vdW-DF2, all of them were too strong. RPBE's error is mostly that of NH₃ and two alkanes, which it binds too weakly or not at all. In rev-vdW-DF2, 7 differences between them of over 0.2 eV (0.61 on average) were 25% off, and 100% had the right sign. So rev-vdW-DF2 missed our pass mark (0.2 eV and 25%, with differences under 50% off and 85% right in sign). Trends between faces are barely tested. No measured case had a halogen, a precursor or a large ligand, or was on Mo or a compound.", "In all 26 whole reactions that were checked against tabulated enthalpies (of metal halides, carbonyls and RuO₄), all four methods put the way from the gaseous precursor to the film too far uphill, by a mean 1.6 to 1.9 eV a molecule (47% to 57% of the mean size). Their spread doesn't show this error, and how it's shared among the steps is unknown.", "That check is of clean faces. Among spectators only two values were checked, water's binding among O on Ru and CO's barrier to burning among O on Rh (with 0.44 of a layer, against the measured 0.5), and the mean absolute error was 0.18 eV (20% of the mean size) in rev-vdW-DF2, 0.33 (37%) in r²SCAN+rVV10, 0.18 (21%) in optB88-vdW and 0.27 (30%) in RPBE. These are too few for a pass.", "A lower arrangement may exist. A fragment that is no step's reactant has seldom had such a start.", "Of 161 random states and tops on covered faces, a search twice as long from another seed found one lower by over 0.1 eV for 29 (18%), by 1.12 eV at most, and only a higher one for 25. It found one for 1 of the 2 that had none.", "In 14 random cases with no spin in the narrower cells, VASP's r²SCAN+rVV10 gave the saddles' heights over their two ends within 0.008 eV of this program's on average (1.0% of their mean size), and 0.04 eV at worst."], "search": "The learned potential PET-MAD relaxed 112 starts, and then 96 changes to the lowest. The starts brought the free molecule down onto the layer, so a lower form may lie behind a barrier. Another learned potential relaxed the lowest again, with more starts. DFT relaxed 4 of the proposed structures.", "reaction": "IrF6(g) → IrF6*", "its_energy_eV": {"covered": {"rev-vdW-DF2": -2.4, "r²SCAN+rVV10": -2.81, "optB88-vdW": -2.73, "RPBE": -1.49, "range": "1.32 eV, 56% of their mean size (0.41 eV without RPBE)", "signs": "agree"}, "clean": {"rev-vdW-DF2": -4.2, "r²SCAN+rVV10": -4.55, "optB88-vdW": -4.7, "RPBE": -2.59}}, "rise_from_the_clean_face_eV": {"rev-vdW-DF2": 1.8, "r²SCAN+rVV10": 1.74, "optB88-vdW": 1.97, "RPBE": 1.1, "range": "0.87 eV, 53% of their mean size (0.23 eV without RPBE)", "signs": "agree"}, "in_rev-vdW-DF2": {"bonded": "F to 1 Ir (×3)", "bonded_on_the_clean_face": "Ir to 1 Al and 1 Ir; F to 1 Al (×3); F to 1 Al and 1 Ir", "bonds_to_the_slab_Å": {"F2–Ir(l)": [2.11], "F3–Ir(l)": [2.17], "F6–Ir(l)": [2.13]}, "own_bonds_Å": {"Ir1–F2": 2.01, "Ir1–F3": 2.0, "Ir1–F4": 1.88, "Ir1–F5": 1.88, "Ir1–F6": 2.0, "Ir1–F7": 1.88}, "bader_charge_e": -1.07, "bader_charges_e": {"Ir1": 2.15, "F2": -0.58, "F3": -0.6, "F4": -0.49, "F5": -0.49, "F6": -0.58, "F7": -0.49}, "work_function_eV": {"the_layer_alone": 5.6, "with_it": 7.3}, "moment_of_the_cell_μB": 1.39, "wavenumbers_cm-1": "36 40 61 79 100 115 179 181 194 195 206 225 308 323 329 439 442 451 608 611 647", "structure_Å": "Ir1 0.00 0.00 5.60; F2 0.02 1.74 4.58; F3 -1.18 -0.86 4.22; F4 1.16 0.81 6.84; F5 -1.54 0.60 6.50; F6 1.60 -0.61 4.56; F7 0.00 -1.64 6.51; Ir(l) 0.06 2.09 2.50; Ir(l) -1.07 -0.38 2.11; Ir(l) 1.57 -0.91 2.45"}, "doubts": ["Some of these results are doubtful; see the notes after them."], "notes_on_the_results": {"doubts": ["IrF6* on the clean face moves an atom of the slab by 1.48 Å, so it doesn't simply lie on the face as that was cut.", "In rev-vdW-DF2 1 of 2 starts of IrF6* on the clean face didn't stay as they were. The lowest of those became IrF5* + F*, 1.64 eV below the given state, which may be short-lived.", "On PET-MAD 62 of 112 starts of IrF6* on the clean face broke up, so it may split as it lands. Its state is only the lowest that stayed whole."]}, "run_times": ["a search for a fragment's layers with the learned potential PET-MAD (84 atoms): 1,103 s on 16 vCPUs (AMD EPYC).", "anneals by molecular dynamics, and relaxations with a learned potential, and not DFT (80 atoms): 140 s on one shared H100.", "relaxations with a learned potential, and not DFT, 2 runs (80 to 87 atoms): 1 to 7 s each on one shared H100.", "rev-vdW-DF2 relaxation of a slab in our DFT code, 7 runs (80 to 87 atoms): 116 to 625 s each on 16 vCPUs (AMD EPYC, Intel Xeon).", "rev-vdW-DF2 single point on a slab in our DFT code, with a search for lower electronic states, 4 runs (80 to 87 atoms): 33 to 814 s each on 16 vCPUs (AMD EPYC, Intel Xeon).", "a search for a fragment's poses with the learned potential PET-MAD (87 atoms): 671 s on 16 vCPUs (Intel Xeon).", "r²SCAN+rVV10 single point on a slab in our DFT code, with a search for lower electronic states, 2 runs (80 to 87 atoms): 196 to 790 s each on 16 vCPUs (AMD EPYC, Intel Xeon).", "optB88-vdW single point on a slab in our DFT code, with a search for lower electronic states, 2 runs (80 to 87 atoms): 67 to 425 s each on 16 vCPUs (Intel Xeon).", "RPBE single point on a slab in our DFT code, with a search for lower electronic states, 2 runs (80 to 87 atoms): 55 to 324 s each on 16 vCPUs (Intel Xeon).", "rev-vdW-DF2 force constants of an adsorbate by finite differences in our DFT code, 2 runs (87 atoms): 687 to 714 s each on 16 vCPUs (AMD EPYC, Intel Xeon)."]}